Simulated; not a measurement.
{"formula": "AuScSnSe3", "space_group": "Pnma", "property": "Mössbauer parameters", "of": {"nucleus": "197Au"}, "method": {"name": "r²SCAN+rVV10", "program": "dft", "known_error": "Those of linear gold(I) were 11 to 38% too small, and those of square-planar gold(III) up to 1.9 mm/s off, most of all where the measured one is near zero."}, "notes": ["Spin–orbit coupling is left out, which can move the gradients at and beside Au and Sn. In our tests it moved some heavy elements' by next to nothing, and Bi's in Bi₂Se₃ by over half."], "caution": "The crystal's structure or ground state is in some doubt; see the notes after the results.", "values": {"sites": {"Au": {"isomer_shift_mm_per_s": null, "quadrupole_splitting_mm_per_s": -4.3, "Vzz_1e21_V_per_m2": -40.5, "asymmetry": 0.07, "Vzz_axis": "towards a neighbouring Se"}}}, "structure": {"cell": {"a": 9.933, "b": 3.944, "c": 14.988}, "sites": [["Au", "4c", 0.1865, 0.25, 0.1498], ["Sc", "4c", 0.161, 0.25, 0.4618], ["Sn", "4c", 0.0136, 0.25, 0.7978], ["Se", "4c", 0.1595, 0.25, 0.9893], ["Se", "4c", 0.2894, 0.25, 0.2972], ["Se", "4c", 0.5028, 0.25, 0.8924]], "relaxed_in": "r²SCAN+rVV10", "starting_structure": "a calculated one from the Open Quantum Materials Database"}, "ground_state": {"method": "r²SCAN+rVV10", "program": "dft", "energy_above_hull_meV_per_atom": 46, "magnetic_order": "none"}, "notes_on_the_results": {"notes": ["The parameters are for atoms at rest. Velocities are for the γ ray of 77.3 keV. The splitting has the sign of eQVzz, for the ground level's tabulated quadrupole moment Q of +547 mb (Stone, IAEA, INDC(NDS)-0833, 2021).", "At Au the isomer shift comes out as +2.34 mm/s.", "By Löwdin's projections in the DFT code, Au's d orbitals hold 9.64 electrons, and dxy + dx²−y² − (dxz + dyz)/2 − dz² is +0.16, with z along the axis of Vzz. These counts move charge from anions to cations, so they compare only between sites with like neighbours, and to about 0.03 electron. A positive imbalance makes Vzz more positive, but uneven p orbitals, which aren't counted, often outweigh it.", "The isomer shift is against a source in Pt, from the density at the nucleus by a straight line that is fitted to the measured shifts of 12 sites. It misses those by nearly a fifth of their range, so the shift isn't given as a value.", "The remaining notes are on the crystal's structure and ground state.", "In r²SCAN+rVV10, a gap as narrow as this crystal's is often half the real one, or less."]}, "run_times": {"this_property": ["r²SCAN+rVV10 single point with electric field gradients (24 atoms, 72 k-points): 38 s on 4 vCPUs (Intel Xeon).", "r²SCAN+rVV10 single point (24 atoms, 72 k-points): 33 s on 16 vCPUs (AMD EPYC).", "Together these used 11 vCPU-minutes."]}}